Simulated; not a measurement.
{"material": "amorphous Hf₅₄Si₃₆Al₁₀ oxide", "family": "amorphous high-κ oxides", "design": {"base": "Hf", "second": "Al", "second_percent": 10, "third": "Si", "third_percent": 36, "fourth": null, "fourth_percent": 0, "nitrogen": 0}, "nominal_atomic_percent": {"Al": 3.39, "Hf": 18.31, "O": 66.1, "Si": 12.2}, "method": "One cell of this glass, which learned potentials quenched from the melt and DFT then relaxed. One cell's values scatter about the glass's. Springs kept the hot anions from pairing. So fast a quench leaves more disorder than a real glass has, and the composition may really crystallise or unmix. VASP then calculated the cells in r²SCAN+rVV10 at one k-point, without spin. A cell counts as relaxed if no force is over 0.15 eV/Å. A learned potential proposes how the ions follow a strain or a field, and directions in which it slides are pinned. That can leave one cell's modulus a fifth too high. The moduli are Voigt's averages, an upper bound. Neighbours are counted within 1.32 times the cation's usual distance to its three nearest anions, and their means are over the cations. The mean bond length averages each kind of bond's median. The formation energy is from the elements' crystals and molecules, whose runs had their own cutoff and k-meshes, with no correction. The electrons' responses are plain r²SCAN's. The spectrum is of independent electrons on a finer mesh, with the empty bands raised by HSE06's shift. Tauc's line is fitted where α is 30,000 to 200,000 per cm, and no gap is given where it ends well below the cells' lowest transitions. The index is at 633 nm, from ε∞ in a finite field, with that spectrum's dispersion.", "check_against_measurements": {"summary": "Against measurements on dense films and bulk glasses of oxides and oxynitrides, this method's mean error, and its root-mean-square error in a change, were: density 1% low and 5% (45 cases); Young's modulus 18% low and 21% (29 cases); index 1% high and 3% (34 cases); dielectric constant κ 3% low and 37% (76 cases); Tauc gap 13% low and 23% (31 cases, and 1 with no value). Over amorphous materials of all sorts, they were 1% high and 2% for 50 bond lengths, and 1% high and 13% for 53 coordination numbers. No formation energy or thermal conductivity was compared.", "properties": {"density": {"bar": "met", "least_change_taken_as_resolved": "12%"}, "Young's modulus": {"bar": "missed, with an error in a change of 21% (23% among films), against a bar of 11% and 64% for predicting no change", "least_change_taken_as_resolved": "26%"}, "refractive index": {"bar": "missed, with an error in a change of 4.1% among films, against a bar of 3.5% and 19% for predicting no change", "least_change_taken_as_resolved": "7%"}, "dielectric constant κ": {"bar": "missed, with an error in a change of 37% (45% among films), against a bar of 15% and 90% for predicting no change", "least_change_taken_as_resolved": "57%"}, "Tauc gap": {"bar": "missed, with an error in a change of 23%, against a bar of 9% and 39% for predicting no change", "least_change_taken_as_resolved": "26%"}, "mean bond length": {"bar": "missed, with an error in a change of 2.7% among films, against a bar of 2% and 22% for predicting no change", "least_change_taken_as_resolved": "4%"}, "mean coordination number": {"bar": "missed, with an error in a change of 13% (15% among films), against a bar of 10% and 69% for predicting no change", "least_change_taken_as_resolved": "17%"}}}, "atoms_in_the_cell": {"Al": 2, "Hf": 19, "O": 67, "Si": 13}, "density_g_per_cm3": 6.388, "youngs_modulus_gpa": 130.792, "mean_coordination": 5.235, "mean_bond_length_angstrom": 1.943, "formation_energy_ev_per_atom": -3.366, "static_dielectric_constant": 10.789, "refractive_index": 1.858, "tauc_gap_ev": 5.87, "bulk_modulus_gpa": 111.33, "shear_modulus_gpa": 50.143, "electronic_dielectric_constant": 3.372, "hse06_gap_between_levels_at_gamma_ev": 5.796, "failures": [], "structure_from_the_learned_potential": {"cubic_cell_side_angstrom": 10.849, "positions_angstrom": {"Al": [[9.074, 4.852, 6.11], [3.025, 7.154, 4.54]], "Hf": [[9.989, 9.215, 7.846], [4.19, 9.337, 9.377], [3.564, 3.929, 6.717], [4.115, 7.339, 1.778], [0.626, 3.375, 8.202], [6.619, 6.881, 7.567], [3.962, 1.842, 9.306], [6.736, 3.471, 6.78], [2.102, 0.556, 6.774], [7.354, 8.378, 2.253], [1.599, 9.903, 3.119], [7.283, 0.936, 8.806], [10.157, 2.641, 2.359], [2.181, 2.185, 3.622], [8.743, 3.644, 10.163], [1.245, 4.972, 0.945], [1.814, 6.526, 8.988], [10.359, 7.21, 3.533], [0.875, 8.829, 0.11]], "O": [[8.679, 9.061, 3.58], [6.703, 1.227, 6.767], [0.029, 2.488, 4.282], [6.526, 7.348, 5.687], [4.542, 3.742, 9.961], [9.378, 5.551, 9.668], [4.903, 2.706, 7.583], [5.395, 8.337, 8.234], [10.304, 3.61, 0.626], [0.362, 1.805, 6.717], [8.091, 7.252, 0.275], [9.052, 8.958, 6.149], [8.881, 2.933, 6.085], [5.243, 5.174, 7.68], [9.996, 2.596, 9.04], [7.358, 2.961, 8.657], [0.242, 5.919, 2.382], [1.415, 6.679, 4.958], [2.575, 3.118, 5.287], [1.426, 3.454, 2.304], [3.06, 5.833, 1.221], [5.679, 8.395, 3.366], [0.933, 0.942, 2.11], [7.667, 4.815, 5.032], [9.978, 6.256, 5.361], [9.448, 0.472, 5.078], [8.771, 1.228, 2.234], [6.269, 4.718, 2.997], [0.244, 8.67, 2.026], [5.45, 0.363, 9.51], [4.457, 8.601, 0.348], [2.809, 8.241, 3.134], [7.833, 1.574, 10.724], [4.05, 0.502, 6.121], [1.392, 4.564, 9.657], [7.834, 5.142, 7.373], [2.162, 5.434, 7.089], [7.315, 10.079, 1.266], [6.069, 6.764, 1.498], [3.7, 6.238, 9.391], [0.477, 10.81, 10.485], [2.625, 1.682, 0.002], [6.126, 9.907, 5.447], [10.063, 8.385, 9.823], [8.763, 10.619, 8.453], [8.889, 3.963, 2.977], [6.058, 1.489, 1.796], [10.722, 4.671, 6.855], [8.28, 7.632, 8.415], [5.14, 4.102, 5.368], [2.283, 8.498, 9.431], [2.47, 2.5, 7.936], [0.153, 9.133, 4.433], [7.504, 4.577, 0.655], [0.416, 7.2, 7.541], [4.251, 3.17, 3.085], [6.211, 5.98, 9.785], [5.815, 1.451, 4.381], [1.755, 0.373, 4.673], [8.341, 6.55, 3.038], [0.904, 6.78, 10.776], [4.005, 5.87, 3.778], [0.801, 10.026, 7.247], [3.111, 0.08, 8.575], [3.621, 0.819, 2.914], [4.046, 8.142, 5.505], [2.318, 10.028, 1.104]], "Si": [[0.619, 6.118, 6.308], [7.508, 0.856, 1.316], [10.052, 1.906, 5.572], [5.001, 1.645, 2.991], [6.958, 6.019, 0.384], [1.603, 0.603, 0.595], [9.042, 7.11, 9.752], [7.803, 5.014, 3.449], [4.906, 4.516, 3.809], [4.853, 5.154, 9.308], [5.595, 0.553, 5.742], [9.51, 9.727, 4.835], [5.554, 8.461, 5.037]]}}, "structure_relaxed_by_dft": {"cubic_cell_side_angstrom": 10.827, "positions_angstrom": {"Al": [[9.055, 4.844, 6.106], [3.009, 7.137, 4.536]], "Hf": [[9.981, 9.177, 7.82], [4.198, 9.328, 9.364], [3.561, 3.931, 6.724], [4.105, 7.321, 1.788], [0.619, 3.349, 8.188], [6.616, 6.857, 7.56], [3.966, 1.841, 9.286], [6.73, 3.454, 6.755], [2.103, 0.564, 6.76], [7.335, 8.35, 2.239], [1.614, 9.906, 3.113], [7.276, 0.927, 8.789], [10.139, 2.637, 2.353], [2.17, 2.201, 3.625], [8.71, 3.64, 10.125], [1.223, 4.961, 0.922], [1.822, 6.531, 8.955], [10.338, 7.211, 3.516], [0.888, 8.818, 0.11]], "O": [[8.667, 9.042, 3.555], [6.699, 1.228, 6.745], [0.036, 2.481, 4.276], [6.522, 7.307, 5.672], [4.556, 3.729, 9.957], [9.366, 5.544, 9.665], [4.901, 2.692, 7.575], [5.395, 8.318, 8.223], [10.277, 3.584, 0.612], [0.362, 1.797, 6.71], [8.081, 7.243, 0.294], [9.036, 8.915, 6.125], [8.87, 2.931, 6.081], [5.231, 5.164, 7.666], [9.962, 2.571, 9.018], [7.34, 2.954, 8.639], [0.209, 5.908, 2.35], [1.388, 6.68, 4.928], [2.561, 3.129, 5.295], [1.413, 3.468, 2.303], [3.04, 5.818, 1.228], [5.658, 8.361, 3.361], [0.925, 0.953, 2.113], [7.636, 4.788, 5.04], [9.946, 6.235, 5.347], [9.41, 0.473, 5.079], [8.746, 1.229, 2.24], [6.252, 4.702, 2.994], [0.265, 8.642, 2.023], [5.447, 0.355, 9.492], [4.45, 8.587, 0.357], [2.813, 8.239, 3.14], [7.825, 1.569, 10.696], [4.052, 0.507, 6.108], [1.381, 4.569, 9.615], [7.834, 5.127, 7.384], [2.168, 5.464, 7.047], [7.296, 10.052, 1.251], [6.048, 6.737, 1.495], [3.7, 6.22, 9.383], [0.456, 10.8, 10.462], [2.6, 1.71, 10.817], [6.122, 9.873, 5.437], [10.05, 8.386, 9.811], [8.742, 10.583, 8.415], [8.876, 3.958, 2.987], [6.032, 1.479, 1.769], [10.709, 4.661, 6.849], [8.27, 7.621, 8.408], [5.123, 4.082, 5.363], [2.288, 8.489, 9.401], [2.473, 2.503, 7.927], [0.16, 9.138, 4.418], [7.493, 4.55, 0.672], [0.393, 7.197, 7.524], [4.23, 3.154, 3.079], [6.224, 5.965, 9.764], [5.812, 1.441, 4.352], [1.748, 0.388, 4.674], [8.315, 6.537, 3.043], [0.904, 6.778, 10.742], [3.988, 5.855, 3.776], [0.808, 9.998, 7.21], [3.106, 0.087, 8.557], [3.596, 0.8, 2.91], [4.037, 8.103, 5.519], [2.318, 10.03, 1.091]], "Si": [[0.606, 6.114, 6.287], [7.492, 0.85, 1.309], [10.032, 1.899, 5.562], [4.979, 1.629, 2.969], [6.954, 5.997, 0.397], [1.585, 0.623, 0.587], [9.036, 7.108, 9.746], [7.783, 5.003, 3.456], [4.888, 4.501, 3.804], [4.858, 5.143, 9.301], [5.596, 0.547, 5.718], [9.488, 9.709, 4.82], [5.546, 8.424, 5.032]]}}, "run_times": ["melt and quench on the learned potential PET-MAD-S 1.6 (with VASP's single points, to correct its pressure), 6 runs (98 to 101 atoms): 7,375 to 7,866 s each on 4 vCPUs (AMD EPYC).", "r²SCAN+rVV10 relaxation in VASP, 6 runs (98 to 101 atoms): 298 to 510 s each on 16 vCPUs (AMD EPYC).", "r²SCAN response to a field in VASP, 4 runs (100 to 101 atoms): 689 to 1,424 s each on 16 vCPUs (AMD EPYC, Intel Xeon).", "r²SCAN+rVV10 force constants in VASP, 4 runs (100 to 101 atoms): 426 to 854 s each on 16 vCPUs (AMD EPYC, Intel Xeon).", "r²SCAN+rVV10 elastic constants in VASP, 6 runs (98 to 101 atoms): 769 to 1,124 s each on 16 vCPUs (AMD EPYC, Intel Xeon).", "HSE06 levels in VASP, 4 runs (100 to 101 atoms): 171 to 276 s each on 16 vCPUs (AMD EPYC).", "r²SCAN optical spectrum in VASP, 4 runs (100 to 101 atoms): 449 to 787 s each on 16 vCPUs (AMD EPYC).", "r²SCAN response to a field in VASP (again, by damped steps, as the Born charges had missed their sum rule) (100 atoms): 2,669 s on 16 vCPUs (AMD EPYC)."]}